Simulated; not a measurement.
{"formula": "Cs2HgNbCl6", "space_group": "C2/m", "property": "magnetic ground state among collinear orders", "method": {"name": "r²SCAN+rVV10", "program": "dft", "known_error": "On insulators without a U in our tests, it told rightly whether a magnet has a net moment or is an antiferromagnet in 124 of 135, missed measured ordered moments by 0.4 μB on average, and gave an order to 9 of 22 that really have none. Its competing phases and elements may have used any of our builds. Put on one zero, their energies agreed within 0.13 meV per atom in nine of ten, but about one magnetic run in fifty ended in another state."}, "notes": ["The moments are spins alone, and a site's is that within a sphere whose radius is about 0.4 of its atom's shortest bond. That holds only a third to three quarters of a 4d or 5d ion's spin.", "A label such as Nb1 counts that element's sites, in the structure's order.", "The values with spin–orbit coupling rest on a further run, with no atom moved and the spins started along c. All the others leave it out.", "Without a U, the gap in r²SCAN+rVV10 of a compound with moments on an open d shell can be several times too narrow."], "caution": "Some of these results are doubtful; see the notes after them.", "structure": {"cell": {"a": 12.533, "b": 7.063, "c": 17.725, "beta": 106}, "sites": [["Cs", "4i", 0.1337, 0, 0.4105], ["Cs", "4i", 0.2968, 0, 0.9115], ["Hg", "4i", 0.4181, 0, 0.2455], ["Nb", "2a", 0, 0, 0], ["Nb", "2d", 0, 0.5, 0.5], ["Cl", "4i", 0.1932, 0, 0.0789], ["Cl", "4i", 0.368, 0, 0.579], ["Cl", "8j", 0.0444, 0.24, 0.9162], ["Cl", "8j", 0.1099, 0.2598, 0.5837]], "relaxed_in": "r²SCAN+rVV10", "starting_structure": "a calculated one from the Alexandria database"}, "values": {"magnetic_order": "ferromagnetic", "kind_of_order_is_decided_in_this_method": false, "net_moment_μB_per_formula_unit": 1.0, "magnetisation_T": 0.031, "site_moments_μB": {"Nb1": 0.63, "Nb2": 0.63}, "with_spin_orbit": {"sizes_of_spin_moments_μB": {"Nb": 0.63}, "net_spin_moment_μB_per_formula_unit": 1.0}, "without_it_on_the_same_k_points": {"sizes_of_spin_moments_μB": {"Nb": 0.63}, "net_spin_moment_μB_per_formula_unit": 1.0}, "list_of_orders_from_another_structure_or_filling": [{"order": "spins opposed in all of the Nb1–Nb1 pairs at 7.06 Å, half at 7.19 Å and all of the Nb1–Nb2 pairs at 9.34 Å", "energy_meV_per_magnetic_atom": -0.1}, {"order": "spins opposed in all of the Nb1–Nb1 pairs at 7.06 Å, half at 7.19 Å and half of the Nb1–Nb2 pairs at 9.34 Å", "energy_meV_per_magnetic_atom": 0.0}, {"order": "spins opposed in all of the Nb1–Nb1 pairs at 7.06 Å, half at 7.19 Å and none of the Nb1–Nb2 pairs at 9.34 Å", "energy_meV_per_magnetic_atom": 0.0}, {"order": "parallel spins", "energy_meV_per_magnetic_atom": 0}]}, "ground_state": {"method": "r²SCAN+rVV10", "program": "dft", "energy_above_hull_meV_per_atom": 114}, "notes_on_the_results": {"notes": ["By their coarse meshes of k-points, the list's energies can be several meV off.", "The runs in the list of orders had another structure, spin state or filling of the orbitals than the ground state, so their energies don't measure the coupling of its spins.", "The crystal's relaxation began in space group R-3m with 20 atoms in the primitive cell, and didn't keep that symmetry.", "The crystal's strongest bonds, judged by their lengths, formed layers before its relaxation, and now form a three-dimensional network.", "The magnetic order is undecided, since the lowest states are too close to rank with confidence. One of them has opposed spins and no net moment, and the values are for another. The spins lie 7.1 Å or more apart and hardly couple, so they would be paramagnetic at all but the lowest temperatures.", "This is the lowest state found from 23 collinear starts. The list's distances and energies, per Nb, are from rougher runs with fewer k-points, on one structure close to the final one. With the two compared states relaxed and with the full k-points, the best other state lies within 0.1 meV per Nb of it. In the rougher runs, an opposed order at −0.1 meV per Nb has a gap in r²SCAN+rVV10 that is 0.20 eV wider than parallel spins'. The list leaves out further states, from 0.0 up.", "The starting structure's symmetry leaves electrons in a partly filled degenerate level, so strains that split it were tried too, and led to this state.", "Parallel spins gain 98 meV per Nb on leaving the crystal's symmetry, under which the electrons share a degenerate level's orbitals equally. That comes from filling some of those orbitals rather than others, together with the distortion, and mostly from the filling if the atoms hardly move."]}}